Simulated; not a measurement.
{"formula": "Ga4AsP3", "space_group": "P-43m", "property": "band gap under pressure", "method": {"name": "r²SCAN, from cells of slightly less and more volume with the shape and atoms relaxed, at 0 K", "program": "dft", "known_error": "In our tests of r²SCAN on nine mostly stiff crystals without moments, the gap's dE/d ln V was on average 1.0 eV from the measured one and its dE/dP 7 meV per GPa, though a soft crystal's error per GPa can be many times that."}, "notes": ["The remaining notes are on the crystal's structure and ground state.", "The gap in r²SCAN is typically 20 to 30% too narrow, by our tests."], "caution": "Some of these results are doubtful; see the notes after them.", "values": {"gap_slope_with_pressure_meV_per_GPa": null, "gap_slope_with_log_volume_eV": null, "least_direct_gap_slope_with_log_volume_eV": null, "hydrostatic_bulk_modulus_GPa": 83.6}, "structure": {"cell": {"a": 5.505}, "sites": [["Ga", "4e", 0.2542, 0.2542, 0.2542], ["As", "1a", 0, 0, 0], ["P", "3c", 0, 0.5, 0.5]], "relaxed_in": "r²SCAN", "starting_structure": "an ordered model of a disordered alloy, made by putting other elements into a structure from the Materials Project or the Crystallography Open Database and relaxing it with the learned potential PET-OMat"}, "ground_state": {"method": "r²SCAN", "program": "dft", "energy_above_hull_meV_per_atom": 6, "band_gap_eV": 1.57, "magnetic_order": "none"}, "notes_on_the_results": {"notes": ["With 2% less and more volume (steps of 0.02 in ln V), and the shape and atoms relaxed, the pressure changes by +1.75 and −1.60 GPa, which is a bulk modulus of 83.6 GPa.", "The r²SCAN gap changes by −39 meV when squeezed and by +23 meV when stretched. Those make no single slope. The squeezed side alone gives a dE/d ln V of 1.95 eV and the stretched side 1.16, and neither counts as a result.", "The least direct gap changes by −39 meV when squeezed and by +23 meV when stretched. Those make no single slope. The squeezed side alone gives a dE/d ln V of 1.95 eV and the stretched side 1.16, and neither counts as a result."]}, "run_times": {"this_property": ["r²SCAN relaxation in a fixed cell, 3 runs (8 atoms, 256 k-points): from 8 s (1 step) to 13 s (2 steps) on 4 vCPUs (AMD EPYC), summing to 33 s.", "r²SCAN single point with band energies, 3 runs (8 atoms, 54 k-points, bands at 18 k-points): 7 to 8 s each on 4 vCPUs (AMD EPYC), summing to 23 s.", "Together these used 3.7 vCPU-minutes."]}}